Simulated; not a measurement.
{"formula": "Sr2OsH6", "space_group": "Fm-3m", "property": "infrared spectrum", "method": {"name": "r²SCAN, from the harmonic vibrations at Γ and the Born charges", "program": "dft", "known_error": "In our tests of r²SCAN on 200 measured infrared and Raman lines of 41 crystals, half of the frequencies were within 1.6% and nine in ten within 7%, soft ones worst, but no intensity was compared with a measurement."}, "notes": ["By symmetry, the optical modes are A1g + Eg + 2T2g, seen in Raman spectra alone; 3T1u, seen in infrared spectra alone; and T1g + T2u, seen in neither.", "Only a few kinds of bond are examined in naming a mode's motion, so it may also stretch others.", "The lines are at their harmonic, transverse frequencies. Stability away from Γ wasn't calculated. Intensities are areas, averaged over directions and for a mole of the formula as it's written. A relative one has the largest as 100, and is null where symmetry forbids the line. Only the main shares of the kinetic energy are given.", "The values leave out spin–orbit coupling.", "The remaining notes are on the crystal's structure and ground state.", "The gap in r²SCAN is typically 20 to 30% too narrow, by our tests.", "With spin–orbit coupling a gap in r²SCAN is usually too narrow, so it needn't be nearer the real one than the gap without."], "values": {"infrared_active_lines": 3, "strongest_line_cm-1": 1613, "its_intensity_km_per_mol": 4605, "total_intensity_km_per_mol": 5216, "highest_polar_longitudinal_frequency_cm-1": 1667, "lines": [{"frequency_cm-1": 132, "symmetry": "T1u", "relative_intensity": 13, "raman_active": false, "kinetic_energy": "Sr 53%, Os 47%"}, {"frequency_cm-1": 137, "symmetry": "T2g", "relative_intensity": null, "raman_active": true, "kinetic_energy": "Sr 100%"}, {"frequency_cm-1": 494, "symmetry": "T1g", "relative_intensity": null, "raman_active": false, "kinetic_energy": "H 100%", "motion": "turns OsH₆ groups"}, {"frequency_cm-1": 792, "symmetry": "T2g", "relative_intensity": null, "raman_active": true, "kinetic_energy": "H 100%", "motion": "bends OsH₆ groups"}, {"frequency_cm-1": 818, "symmetry": "T2u", "relative_intensity": null, "raman_active": false, "kinetic_energy": "H 100%", "motion": "bends OsH₆ groups"}, {"frequency_cm-1": 860, "symmetry": "T1u", "relative_intensity": 0, "raman_active": false, "kinetic_energy": "H 99%", "motion": "bends OsH₆ groups"}, {"frequency_cm-1": 1613, "symmetry": "T1u", "relative_intensity": 100, "raman_active": false, "kinetic_energy": "H 99%", "motion": "stretches Os–H antisymmetrically"}, {"frequency_cm-1": 1876, "symmetry": "Eg", "relative_intensity": null, "raman_active": true, "kinetic_energy": "H 100%", "motion": "stretches Os–H antisymmetrically"}, {"frequency_cm-1": 1909, "symmetry": "A1g", "relative_intensity": null, "raman_active": true, "kinetic_energy": "H 100%", "motion": "stretches Os–H symmetrically"}]}, "structure": {"cell": {"a": 7.617}, "sites": [["Sr", "8c", 0.25, 0.25, 0.25], ["Os", "4a", 0, 0, 0], ["H", "24e", 0.2263, 0, 0]], "relaxed_in": "r²SCAN", "starting_structure": "a calculated one from the Materials Project"}, "ground_state": {"method": "r²SCAN", "program": "dft", "energy_above_hull_meV_per_atom": 0, "magnetic_order": "none"}, "notes_on_the_results": {"notes": ["The Born charges, as means over directions and each element's atoms, are 2.24 for Sr, −2.64 for Os and −0.31 for H. A line's dipole needn't follow from the mean Born charges, since their principal values run from −0.91 to −0.01 for H. A flat surface's strongest phonon polariton, at which the permittivity is −1, lies at 1656 cm⁻¹."]}, "run_times": {"this_property": ["r²SCAN DFPT Γ-point phonons, permittivity and Born charges with their ground state (9 atoms, 5×5×5 k-mesh, further k-points of its own for the field's response): 16 s on 4 vCPUs (AMD EPYC)."]}}